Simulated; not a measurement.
{"formula": "Pr3Sb5O12", "space_group": "I-43m", "property": "lattice thermal conductivity", "of": {"temperature_K": 300}, "method": {"name": "the phonons' Boltzmann equation with three-phonon, four-phonon and isotope scattering, and wave-like tunnelling between branches, on forces from r²SCAN", "program": "Our DFT code, phono3py 4.13 and FourPhonon 1.3, with our own scripts for the force constants", "known_error": "In our test of r²SCAN near 300 K on 7 crystals with such strongly damped phonons, it was typically a factor of 1.4 from the measured value, and mostly too low."}, "notes": ["The conductivity is a mean over directions, for the perfect lattice as it is at 0 K, whether or not that survives to this temperature.", "The force constants were fitted to the forces in 36 randomly displaced supercells, with Born charges found by perturbation theory in our DFT code with r²SCAN.", "The strongest bonds set the cubic forces' share, which says little of a loosely held atom.", "The carriers' medians are weighted by the heat that each mode carries, and that of the free path needn't be the product of the other two. These medians follow whichever modes still carry the heat, so more scattering can raise them.", "Branches are counted from the lowest at each wavevector.", "The phonons' mesh has 125 wavevectors, and a listed mode's share of the heat is that of all its equivalent wavevectors together. The modes nearest Γ also stand for the longer waves that the mesh misses, so their shares, and those of the lowest frequencies, depend on the mesh. The four-phonon rates are sampled at random, so the lifetime and share of a mode that is scattered mostly that way can be far off.", "Tunnelling between branches is in the conductivity, and is left out of the shares of the heat and of the medians.", "The 4f levels of Pr, which scatter phonons and hold heat in a real crystal, are left out.", "An element's sites are numbered in the order in which the structure lists them.", "Wavevectors q are in the reciprocal axes of the conventional cell.", "Our tests of these vibrations against measurement had no crystal with a partly filled 4f shell in the core.", "The values leave out spin–orbit coupling.", "The remaining notes are on the crystal's structure and ground state.", "Pr is calculated as trivalent, with its 4f electrons held in the core, so their moment and levels are left out. Its PAW file is pslibrary's, regenerated with an added f projector that was set by agreement with VASP.", "Pr's filled 4f level can really lie above the anions' bands, and narrow the gap greatly.", "The gap in r²SCAN is usually too narrow, unless a real 4f level lies inside it.", "The ground state's values with spin–orbit coupling are our DFT code's without it, plus the changes that VASP finds in r²SCAN, since our DFT code can't add it with our PAW files that hold 4f electrons in the core."], "caution": "Some of these results are doubtful; see the notes after them.", "values": {"conductivity_W_per_m_K": 1.6, "isotopically_pure_conductivity_W_per_m_K": 1.6, "conductivity_in_100_nm_grains_W_per_m_K": 1.2, "frequency_below_which_heat_is_carried_in_100_nm_grains_cm-1": {"50%": 36, "90%": 200}, "percent_of_heat_by_the_lowest_three_branches_in_100_nm_grains": 74, "lattice_thermal_diffusivity_mm2_per_s": 0.79, "isochoric_heat_capacity_MJ_per_m3_K": 1.98, "heat_carriers": {"median_free_path_nm": 34, "median_speed_km_per_s": 2.4, "median_lifetime_ps": 10, "percent_of_heat_capacity_that_carries_half_the_heat": 0.19}, "frequency_below_which_heat_is_carried_cm-1": {"50%": 30, "90%": 123}, "percent_of_heat_by_frequency_cm-1": {"0 to 25": 45, "25 to 50": 34, "50 to 75": 7, "75 to 100": 2, "100 to 125": 1, "125 to 150": 2, "150 to 175": 1, "175 to 200": 1, "200 to 225": 1, "225 to 250": 1, "over 250": 5}, "percent_of_heat_by_branch": {"1": 14, "2": 50, "3": 20, "4": 0, "5": 0, "6": 0, "7 to 120": 15}, "modes_that_carry_the_most_heat": [{"branch": 2, "at": "q = (1/5, 1/5, 0)", "equivalent_wavevectors": 12, "frequency_cm-1": 23, "speed_km_per_s": 2.5, "lifetime_ps": 61, "percent_of_heat": 39.0}, {"branch": 3, "at": "q = (1/5, 1/5, 0)", "equivalent_wavevectors": 12, "frequency_cm-1": 36, "speed_km_per_s": 3.9, "lifetime_ps": 10, "percent_of_heat": 15.3}, {"branch": 2, "at": "q = (2/5, 1/5, 1/5)", "equivalent_wavevectors": 24, "frequency_cm-1": 37, "speed_km_per_s": 2.0, "lifetime_ps": 11, "percent_of_heat": 6.5}, {"branch": 1, "at": "q = (1/5, 1/5, 0)", "equivalent_wavevectors": 12, "frequency_cm-1": 21, "speed_km_per_s": 2.4, "lifetime_ps": 10, "percent_of_heat": 5.9}, {"branch": 3, "at": "q = (2/5, 0, 0)", "equivalent_wavevectors": 6, "frequency_cm-1": 51, "speed_km_per_s": 3.5, "lifetime_ps": 9.2, "percent_of_heat": 4.7}, {"branch": 1, "at": "q = (2/5, 1/5, 1/5)", "equivalent_wavevectors": 24, "frequency_cm-1": 35, "speed_km_per_s": 2.0, "lifetime_ps": 6.6, "percent_of_heat": 3.8}, {"branch": 1, "at": "q = (2/5, 0, 0)", "equivalent_wavevectors": 6, "frequency_cm-1": 29, "speed_km_per_s": 2.2, "lifetime_ps": 11, "percent_of_heat": 2.2}, {"branch": 2, "at": "q = (2/5, 0, 0)", "equivalent_wavevectors": 6, "frequency_cm-1": 29, "speed_km_per_s": 2.2, "lifetime_ps": 11, "percent_of_heat": 2.2}], "heat_capacity_weighted_anharmonic_linewidth_percent_of_frequency": 5.2, "cubic_forces_at_classical_thermal_displacements_percent_of_harmonic": 16, "four_phonon_percent_of_heat_carrying_phonons_scattering": 17, "tunnelling_percent_of_conductivity": 33}, "structure": {"cell": {"a": 11.112}, "sites": [["Pr", "12d", 0.25, 0.5, 0], ["Sb", "8c", 0.2476, 0.2476, 0.2476], ["Sb", "12e", 0.2797, 0, 0], ["O", "24g", 0.0971, 0.0971, 0.3897], ["O", "24g", 0.138, 0.138, 0.6671]], "relaxed_in": "r²SCAN", "starting_structure": "a measured one from the Crystallography Open Database"}, "ground_state": {"method": "r²SCAN", "program": "our DFT code", "energy_above_hull_meV_per_atom": 0, "magnetic_order_without_4f_moments": "none"}, "notes_on_the_results": {"notes": ["The conductivity would be 18% higher without four-phonon scattering, and unchanged in the relaxation-time approximation.", "Our own correction for the longest sound waves, which phono3py's mesh samples poorly, gives 18% of the conductivity.", "The grains' walls are taken to scatter every phonon. The conductivity in grains includes 0.51 W/(m K) of tunnelling, which was calculated again with the walls' scattering added to the modes' widths.", "Tunnelling isn't calculated again for the mean values without four-phonon scattering and with one isotope of each element, but is held at 0.51 W/(m K).", "By the fitted force constants, the lowest optical mode at Γ is 53 cm⁻¹, with 63% of its kinetic energy on Sb (55% on Sb2) and 34% on Pr; and the lowest mode of the waves that double the cell, at N, is 42 cm⁻¹, moving the atoms mostly across the wavevector, with 54% of its kinetic energy on Sb (39% on Sb2 and 15% on Sb1), 34% on Pr and 12% on O. A mode can be low because its atoms are heavy, so these shares needn't show which atom is held most loosely.", "At 300 K its phonons are strongly damped. Heat then also shifts their frequencies, which is left out, and can change the value by a third or more.", "A separate calculation of its harmonic spectrum, by frozen waves, found no imaginary mode at its own wavevectors."]}, "run_times": {"this_property": ["Drawing of randomly displaced supercells: 3 s on 4 vCPUs (AMD EPYC).", "Our DFT code, r²SCAN single point, 40 runs: from 9 s (120 atoms, 2 k-points) to 99 s (200 atoms, 4 k-points) on 16 vCPUs, summing to 29 min.", "Our DFT code, r²SCAN DFPT permittivity and Born charges with their ground state (40 atoms, 3×3×3 k-mesh, 4×4×4 k-mesh for the field's response in a reduced basis): 6.7 min on 16 vCPUs (AMD EPYC).", "phono3py and FourPhonon, phonon Boltzmann transport with three-phonon scattering and randomly sampled four-phonon processes, after a fit of force constants to given forces (40 atoms, 125 three-phonon q-points): 2.7 min on 16 vCPUs (AMD EPYC).", "Together these used 10 vCPU-hours."]}}